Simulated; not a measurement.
{"property": "hyperfine couplings of a paramagnetic defect, as ESR and ENDOR would see them", "host": "wurtzite AlN", "formula": "AlN", "defect": "Hf on a site of Al next to a vacancy of N", "symbol": "Hf_Al–v_N", "charge": 0, "spin_S": "1", "method": "Every coupling is calculated by DFT, and not measured, in the plane-wave PAW program VASP 6.6.1 (a patched build), with the tensors as in Szász, Hornos, Marsman and Gali (Phys. Rev. B 88, 075202). Each is under its method's name: the screened hybrid HSE06; DD-PBE0, an unscreened hybrid with a share of 1/ε∞ = 0.236 of exact exchange (with ε∞ from r²SCAN in our DFT code); the meta-GGA r²SCAN; or the GGA PBEsol. With less exact exchange a trapped carrier tends to spread further. The cell has 160 sites, on r²SCAN's lattice from our DFT code, with the Γ point alone, a cutoff of 400 eV and the PAW files Al_GW, Hf_sv and N. The starting structure and the spin came from an earlier search over sites, shapes and spins, in r²SCAN and HSE06 in our DFT code. HSE06 relaxed it at that spin, aiming at forces under 0.05 eV/Å. Each method was then made self-consistent at that one structure and spin, from HSE06's orbitals. To show the one k-point's error, which is probably smaller in the hybrids, PBEsol was also run on a 2×2×2 Monkhorst–Pack mesh. The contact term includes VASP's perturbative term for the core's polarisation at N, which VASP finds with a GGA's potential in every method. It leaves out the frozen core's polarisation at Al and Hf. No quadrupole coupling is given for Hf, as the field gradient there depends too much on the PAW file or on spin–orbit coupling. No zero-field splitting is given, since this method can't give one for spins on heavier atoms or on separate anions. The calculation is scalar-relativistic, with no spin–orbit coupling, and so has no g shift and no orbital term. It has no vibrations either. Nuclear spins, moments and abundances are from EasySpin's table, after Stone (IAEA INDC(NDS)-0658 and 0650).", "lab_check": "Couplings of a host's own d metal, or of a guest like it, with spin in its d shell are hardly checked, and may be as poor as those of other transition metals. For transition-metal guests' own nuclei, the method missed its check against 28 measured couplings: HSE06's median error in a coupling's size was 39%, with 8 within 30%. DD-PBE0's was 39%, r²SCAN's 51% and PBEsol's 48%. Even the 16 d³ and d⁵ ions of V to Fe, which have little orbital moment, were all too small in size in HSE06, by 30 to 57%. The 5 d⁷ and d⁸ ions of Co, Ni and Cu, whose orbital term is left out, were all too large, by 15 to 216%. For nuclei other than transition-metal guests' own, the method passed its check against 73 measured couplings of 45 centres: HSE06's median error in a coupling's size was 7%, with 65 within 30%. DD-PBE0's was 7%, r²SCAN's 10% and PBEsol's 19%. HSE06's median error in 16 measured quadrupole couplings' sizes was 8%, and 58 of 71 centres had the point group of their source's model. Signs weren't checked, and many of the measured values were read from abstracts or from others' tables. Another 8 measured centres have no finished calculation.", "known_error": "In tests in HSE06 on a few centres, the largest coupling of the atom with the most spin changed by up to 7% in a cell twice as large (5 centres, in SiC, AlN, Si₃N₄ and HfO₂), by up to 3% with a higher cutoff and finer grids (9 centres), and by under 1% when relaxed further (10). In the first two of those tests, weaker couplings changed by up to 11% and 6%. All of those were at the Γ point. For five more centres in smaller cells of InGaZnO₄, In₂O₃ and ZnO, three of them at a mean-value point, the higher cutoff and finer grids changed none by over 4%. In narrower gaps the spin reaches further, and the errors are larger: for Se⁺ in Si, in PBEsol, 512 sites on a mesh changed the nearest Si's coupling by about 20%, and a weaker one by over a factor of two. Each PAW file was tested on a few small radicals or free ions, against all-electron X2C in PySCF in the same functional, with the coupling's operator by our own code. Each isotope below has VASP's error in a for the worst test with s-like spin, and for the worst with pure p or d spin, whose a comes from polarisation alone, where there was such a test. Those errors are percentages of the all-electron HSE06 value, and a positive one lies on the side away from zero. With p or d spin, much of r²SCAN's and PBEsol's difference from HSE06 in a is this error in the core's treatment, so b and the atoms' spins compare the functionals more fairly. The field gradients weren't tested in that way. Quadrupole couplings of B, Zn, Ga, Ge and In may be somewhat off. Searching 61 defects again, with three times the random moves, found a lower state at 7 of their 183 stable charges (4%).", "definitions": "Couplings are for H = S·A·I, with the state's whole spin S, and include the sign of the isotope's magnetic moment. The isotropic part a is the contact term. The axial part b is half of the dipolar principal value of largest size, so an axial tensor has a + 2b along its axis and a − b across it. At g = 2, 28.0 MHz splits a line by 1 mT. Vzz is the electric field gradient's principal value of largest size, and η is |Vxx − Vyy|/|Vzz|. In the methods other than HSE06, b and Vzz are from the principal values whose axes lie nearest to HSE06's. An atom's spin is the net spin, in electrons, of all the space that is nearer to it than to any other atom, so a vacancy's is shared among its neighbours. The parts by angular momentum are those within its PAW sphere, which misses much of a diffuse orbital and can take in some of a neighbour's. Places are in Å from the defect's middle. They and the axes are in the Cartesian frame of the primitive cell below. A small v is a vacancy.", "notes": ["Another state, with S = 0, was relaxed too, and in HSE06 lies 0.26 eV above this one.", "Spin lies in the d shell of Hf. Except in high-spin d⁵ and octahedral d³, the missing orbital term can change its couplings by up to a factor of three, or even their sign.", "The quadrupole coupling of Al may be somewhat too small, through its PAW file."], "structure_in_HSE06": {"in_words": "One Hf lies on a 4-fold site of Al, with 4 N at 2.07 to 2.90 Å. A 4-fold site of N is empty, 1.66 Å from the Hf.", "atoms_as_element_x_y_z_spin": ["Hf 0.70 0.40 0.22 0.68", "Al -2.21 0.51 0.38 0.23", "Al -0.66 -2.18 0.38 0.23", "Al -0.71 -0.41 -2.12 0.22", "N 0.84 2.41 -0.26 0.03", "N 2.52 -0.48 -0.26 0.03", "N 0.85 0.49 2.32 0.04"]}, "spin_on_all_atoms_by_element": {"HSE06": {"Al": 0.84, "Hf": 0.68, "N": 0.47}, "DD-PBE0": {"Al": 0.84, "Hf": 0.68, "N": 0.48}, "r²SCAN": {"Al": 0.83, "Hf": 0.68, "N": 0.49}, "PBEsol": {"Al": 0.86, "Hf": 0.63, "N": 0.51}, "PBEsol on the mesh": {"Al": 0.86, "Hf": 0.63, "N": 0.51}}, "isotopes": {"¹⁷⁷Hf": {"I": "7/2", "γ/2π_MHz/T": 1.728, "Q_barn": 3.37, "natural_abundance_percent": 18.6, "tests_on_radicals": {"with pure d spin": "none", "with s-like spin": {"all_electron_a_in_HSE06_MHz": 511, "VASP's_error_percent": {"HSE06": 10, "r²SCAN": 10, "PBEsol": 12}}, "VASP's_error_in_b_in_HSE06_percent": -7}}, "²⁷Al": {"I": "5/2", "γ/2π_MHz/T": 11.103, "Q_barn": 0.1466, "natural_abundance_percent": 100.0, "tests_on_radicals": {"with s-like spin": {"all_electron_a_in_HSE06_MHz": 640, "VASP's_error_percent": {"HSE06": -1, "r²SCAN": -5, "PBEsol": 0}}, "with pure p spin": {"all_electron_a_in_HSE06_MHz": -118, "VASP's_error_percent": {"HSE06": 4, "r²SCAN": 11, "PBEsol": -4}}, "VASP's_error_in_b_in_HSE06_percent": 0}}, "¹⁴N": {"I": "1", "γ/2π_MHz/T": 3.078, "Q_barn": 0.02044, "natural_abundance_percent": 99.632, "tests_on_radicals": {"with s-like spin": {"all_electron_a_in_HSE06_MHz": 127, "VASP's_error_percent": {"HSE06": 2, "r²SCAN": 13, "PBEsol": 5}}, "with pure p spin": {"all_electron_a_in_HSE06_MHz": 26.2, "VASP's_error_percent": {"HSE06": 6, "r²SCAN": 67, "PBEsol": 22}}, "VASP's_error_in_b_in_HSE06_percent": 3}}}, "about_the_shells": "No symmetry was imposed on the runs. The approximate point group has those of the crystal's operations that keep the nearby atoms within 0.07 Å (0.2 Å in a flexible network, if its bonds match), and the main spins and their couplings within 15%, in HSE06 or on a mesh if one was run. Spins and tensors are averaged over it, since the supercell and its k-point often have less symmetry than the defect. Where they split like nuclei by more than that, the group found is too low. A shell is the nuclei of one element that lie about as far from the defect's middle and whose principal values match within about 5% of the largest, by symmetry or by chance. Its values are their mean, and its place, neighbours and axis are those of one of them. Only the defect's own atoms, those with the most spin and the most strongly coupled are given, and none that lies nearly as close to the defect's image in the next cell. The values are for one frozen structure, whose spin can be gathered on fewer atoms than ESR finds. A real centre that hops or tunnels between like distortions shows their average, and one on another of the host's sites may differ.", "approximate_point_group": "Cs", "shells": [{"nucleus": "¹⁷⁷Hf", "count": 1, "role": "the defect's own and the one with the most spin in HSE06", "place_Å": "0.70 0.40 0.22", "neighbours": "4 N at 2.07 to 2.90 Å", "spin_on_each_atom": {"HSE06": 0.684, "DD-PBE0": 0.679, "r²SCAN": 0.675, "PBEsol": 0.634, "PBEsol on the mesh": 0.632}, "spin_in_its_sphere_in_HSE06": {"s": 0.004, "p": 0.028, "d": 0.413}, "isotropic_a_MHz": {"HSE06": 22.0, "DD-PBE0": 20.8, "r²SCAN": 39.4}, "axial_b_MHz": {"HSE06": 7.46, "DD-PBE0": 7.46, "r²SCAN": 7.25, "PBEsol": 7.29, "PBEsol on the mesh": 7.33}, "principal_values_in_HSE06_MHz": [36.9, 20.3, 8.73], "axis_of_b_in_HSE06": "-0.50 0.87 0.00"}, {"nucleus": "²⁷Al", "count": 2, "place_Å": "-0.66 -2.18 0.38", "from_the_nearest_atom_with_the_most_spin_Å": 2.92, "neighbours": "3 N at 1.90 to 1.92 Å", "spin_on_each_atom": {"HSE06": 0.226, "DD-PBE0": 0.226, "r²SCAN": 0.222, "PBEsol": 0.221, "PBEsol on the mesh": 0.221}, "spin_in_its_sphere_in_HSE06": {"s": 0.022, "p": 0.04, "d": 0.011}, "isotropic_a_MHz": {"HSE06": 99.2, "DD-PBE0": 99.7, "r²SCAN": 100.0, "PBEsol": 100, "PBEsol on the mesh": 101}, "axial_b_MHz": {"HSE06": 8.6, "DD-PBE0": 8.59, "r²SCAN": 8.64, "PBEsol": 7.97, "PBEsol on the mesh": 7.94}, "principal_values_in_HSE06_MHz": [116, 91.6, 89.7], "axis_of_b_in_HSE06": "0.31 0.94 -0.15", "quadrupole_coupling_eQVzz/h_MHz": {"HSE06": 3.99, "DD-PBE0": 3.99, "r²SCAN": 3.8, "PBEsol": 3.94, "PBEsol on the mesh": 3.85}, "η_in_HSE06": 0.86}, {"nucleus": "²⁷Al", "count": 1, "place_Å": "-0.71 -0.41 -2.12", "from_the_nearest_atom_with_the_most_spin_Å": 2.84, "neighbours": "3 N at 1.89 to 1.92 Å", "spin_on_each_atom": {"HSE06": 0.22, "DD-PBE0": 0.22, "r²SCAN": 0.22, "PBEsol": 0.214, "PBEsol on the mesh": 0.214}, "spin_in_its_sphere_in_HSE06": {"s": 0.018, "p": 0.04, "d": 0.012}, "isotropic_a_MHz": {"HSE06": 82.2, "DD-PBE0": 82.6, "r²SCAN": 85.8, "PBEsol": 81.2, "PBEsol on the mesh": 82.2}, "axial_b_MHz": {"HSE06": 8.1, "DD-PBE0": 8.1, "r²SCAN": 8.19, "PBEsol": 7.51, "PBEsol on the mesh": 7.44}, "principal_values_in_HSE06_MHz": [98.4, 75.9, 72.3], "axis_of_b_in_HSE06": "0.23 0.14 0.96", "quadrupole_coupling_eQVzz/h_MHz": {"HSE06": 6.58, "DD-PBE0": 6.58, "r²SCAN": 6.25, "PBEsol": 6.45, "PBEsol on the mesh": 6.29}, "η_in_HSE06": 0.01}, {"nucleus": "¹⁴N", "count": 1, "place_Å": "0.89 0.51 -2.67", "from_the_nearest_atom_with_the_most_spin_Å": 2.9, "neighbours": "4 Al at 1.90 to 1.93 Å and 1 Hf at 2.90 Å", "spin_on_each_atom": {"HSE06": 0.061, "DD-PBE0": 0.061, "r²SCAN": 0.063, "PBEsol": 0.059, "PBEsol on the mesh": 0.058}, "spin_in_its_sphere_in_HSE06": {"s": 0.007, "p": 0.031}, "isotropic_a_MHz": {"HSE06": 10.8, "DD-PBE0": 10.8, "r²SCAN": 12.1, "PBEsol": 9.52, "PBEsol on the mesh": 9.55}, "core's_part_of_a_in_HSE06_MHz": -1.04, "axial_b_MHz": {"HSE06": 1.1, "DD-PBE0": 1.11, "r²SCAN": 1.17, "PBEsol": 1.01, "PBEsol on the mesh": 0.97}, "principal_values_in_HSE06_MHz": [13.0, 9.91, 9.56], "axis_of_b_in_HSE06": "-0.56 -0.33 0.76", "quadrupole_coupling_eQVzz/h_MHz": {"HSE06": 0.59, "DD-PBE0": 0.59, "r²SCAN": 0.61, "PBEsol": 0.62, "PBEsol on the mesh": 0.6}, "η_in_HSE06": 0.06}, {"nucleus": "¹⁴N", "count": 2, "place_Å": "-2.28 2.33 -0.21", "from_the_nearest_atom_with_the_most_spin_Å": 3.57, "neighbours": "4 Al at 1.87 to 1.91 Å", "spin_on_each_atom": {"HSE06": 0.059, "DD-PBE0": 0.059, "r²SCAN": 0.061, "PBEsol": 0.059, "PBEsol on the mesh": 0.059}, "spin_in_its_sphere_in_HSE06": {"s": 0.007, "p": 0.032}, "isotropic_a_MHz": {"HSE06": 10.1, "DD-PBE0": 10.1, "r²SCAN": 11.1, "PBEsol": 9.47, "PBEsol on the mesh": 9.81}, "core's_part_of_a_in_HSE06_MHz": -1.06, "axial_b_MHz": {"HSE06": 1.3, "DD-PBE0": 1.3, "r²SCAN": 1.38, "PBEsol": 1.27, "PBEsol on the mesh": 1.23}, "principal_values_in_HSE06_MHz": [12.7, 8.83, 8.79], "axis_of_b_in_HSE06": "-0.66 0.75 -0.06", "quadrupole_coupling_eQVzz/h_MHz": {"HSE06": -0.17, "DD-PBE0": -0.17, "r²SCAN": -0.16, "PBEsol": -0.17, "PBEsol on the mesh": -0.15}, "η_in_HSE06": 0.57}, {"nucleus": "²⁷Al", "count": 2, "place_Å": "0.86 -4.91 0.38", "from_the_nearest_atom_with_the_most_spin_Å": 5.31, "neighbours": "4 N at 1.87 to 1.90 Å", "spin_on_each_atom": {"HSE06": 0.009, "DD-PBE0": 0.009, "r²SCAN": 0.009, "PBEsol": 0.01, "PBEsol on the mesh": 0.01}, "spin_in_its_sphere_in_HSE06": {"s": 0.003, "p": 0.004, "d": 0.001}, "isotropic_a_MHz": {"HSE06": 10.6, "DD-PBE0": 10.7, "r²SCAN": 11.8, "PBEsol": 11.8, "PBEsol on the mesh": 13.1}, "axial_b_MHz": {"HSE06": 0.89, "DD-PBE0": 0.9, "r²SCAN": 0.95, "PBEsol": 0.92, "PBEsol on the mesh": 0.91}, "principal_values_in_HSE06_MHz": [12.4, 9.78, 9.68], "axis_of_b_in_HSE06": "0.12 0.90 -0.43", "quadrupole_coupling_eQVzz/h_MHz": {"HSE06": 1.92, "DD-PBE0": 1.92, "r²SCAN": 1.88, "PBEsol": 1.85, "PBEsol on the mesh": 1.82}, "η_in_HSE06": 0.36}, {"nucleus": "¹⁴N", "count": 2, "place_Å": "-0.70 -2.23 2.30", "from_the_nearest_atom_with_the_most_spin_Å": 3.63, "neighbours": "4 Al at 1.87 to 1.92 Å", "spin_on_each_atom": {"HSE06": 0.053, "DD-PBE0": 0.053, "r²SCAN": 0.056, "PBEsol": 0.054, "PBEsol on the mesh": 0.054}, "spin_in_its_sphere_in_HSE06": {"s": 0.006, "p": 0.03}, "isotropic_a_MHz": {"HSE06": 9.21, "DD-PBE0": 9.23, "r²SCAN": 10.4, "PBEsol": 8.54, "PBEsol on the mesh": 8.77}, "core's_part_of_a_in_HSE06_MHz": -1.01, "axial_b_MHz": {"HSE06": 1.23, "DD-PBE0": 1.23, "r²SCAN": 1.31, "PBEsol": 1.19, "PBEsol on the mesh": 1.17}, "principal_values_in_HSE06_MHz": [11.7, 8.0, 7.97], "axis_of_b_in_HSE06": "-0.10 -0.63 0.77", "quadrupole_coupling_eQVzz/h_MHz": {"HSE06": -0.14, "DD-PBE0": -0.14, "r²SCAN": -0.14, "PBEsol": -0.14, "PBEsol on the mesh": -0.12}, "η_in_HSE06": 0.74}, {"nucleus": "²⁷Al", "count": 1, "place_Å": "0.86 0.50 -4.60", "from_the_nearest_atom_with_the_most_spin_Å": 4.82, "neighbours": "4 N at 1.89 to 1.93 Å", "spin_on_each_atom": {"HSE06": 0.007, "DD-PBE0": 0.007, "r²SCAN": 0.008, "PBEsol": 0.008, "PBEsol on the mesh": 0.008}, "spin_in_its_sphere_in_HSE06": {"s": 0.001, "p": 0.002, "d": 0.001}, "isotropic_a_MHz": {"HSE06": 6.16, "DD-PBE0": 6.21, "r²SCAN": 6.77, "PBEsol": 6.26, "PBEsol on the mesh": 6.24}, "axial_b_MHz": {"HSE06": 0.61, "DD-PBE0": 0.61, "r²SCAN": 0.65, "PBEsol": 0.56, "PBEsol on the mesh": 0.57}, "principal_values_in_HSE06_MHz": [7.37, 5.6, 5.51], "axis_of_b_in_HSE06": "0.23 0.13 0.96", "quadrupole_coupling_eQVzz/h_MHz": {"HSE06": 3.97, "DD-PBE0": 3.98, "r²SCAN": 3.89, "PBEsol": 3.97, "PBEsol on the mesh": 3.92}, "η_in_HSE06": 0.01}], "agreement_between_methods": {"about": "Each is against HSE06. The overlap is 1 − Σ|s − s′|/Σ(|s| + |s′|) over all atoms, and is 1 where their spins are the same. The counts and the mean are over the shells above that have a principal value of 5 MHz or more in HSE06, and the mean is of the changes' sizes, in the principal value whose axis lies nearest to that of HSE06's largest. DD-PBE0 has nearly HSE06's share of exact exchange in this host, so their agreement is little test.", "DD-PBE0": {"overlap_of_the_atoms'_spins": 1.0, "shells_with_the_same_sign_of_a": "8 of 8", "same_strongest_shell": true, "mean_change_in_the_largest_principal_value_percent": 1}, "r²SCAN": {"overlap_of_the_atoms'_spins": 0.98, "shells_with_the_same_sign_of_a": "8 of 8", "same_strongest_shell": true, "mean_change_in_the_largest_principal_value_percent": 13}, "PBEsol": {"overlap_of_the_atoms'_spins": 0.97, "shells_with_the_same_sign_of_a": "8 of 8", "same_strongest_shell": true, "mean_change_in_the_largest_principal_value_percent": 7}}, "host_crystal": {"space_group": "P6_3mc", "primitive_cell_Å": ["3.1071 0.0000 0.0000", "-1.5536 2.6908 0.0000", "0.0000 0.0000 4.9789"], "supercell_matrix": [[-4, 0, 0], [1, -2, 2], [2, 5, 0]], "nearest_image_Å": 12.4}, "run_times": ["a rough start in PBEsol or PBEsol+U, an HSE06 relaxation, and the couplings in HSE06 and then in the three other methods, and in PBEsol on a mesh, in VASP (159 atoms): 3,435 s on 16 vCPUs (AMD EPYC).", "a rough start in PBEsol or PBEsol+U and an HSE06 relaxation of the other state, in VASP (159 atoms): 2,119 s on 16 vCPUs (Intel Xeon)."]}